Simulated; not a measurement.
{"formula": "AsP3", "space_group": "Pm", "property": "Bader charges", "method": {"name": "r²SCAN+rVV10, with Bader's analysis of the density", "program": "our DFT code", "known_error": "In our tests on over 100 crystals, our DFT code's and VASP's mean charges of an element differed by 0.01 e in the median, and by about 0.3 e at most, in perchlorates, where our DFT code's match a calculation with all the electrons."}, "notes": ["Sites are numbered by element in the order of the structure's list, and are given only where an element's atoms differ by 0.05 e or more.", "A Bader charge is not an oxidation state: in a salt it's usually smaller, and in an alloy it also counts how the atoms share the space.", "Our own script averages the atoms' charges, and gives any maximum of the density on a bond between two like atoms of a non-metal or metalloid to those atoms."], "caution": "The crystal's structure or ground state is in some doubt; see the notes after the results.", "values": {"mean_charges_e": {"As": 0.21, "P": -0.07}, "charges_of_unlike_sites_e": {"P1": -0.08, "P2": 0.0, "P3": -0.13}, "mean_basin_volumes_Å3": {"As": 21.2, "P": 21.2}}, "structure": {"cell": {"a": 4.544, "b": 3.38, "c": 5.698, "beta": 104.7}, "sites": [["As", "1a", 0, 0, 0], ["P", "1a", 0.0514, 0, 0.5908], ["P", "1b", 0.3761, 0.5, 0.5952], ["P", "1b", 0.6432, 0.5, 0.9822]], "relaxed_in": "r²SCAN+rVV10", "starting_structure": "a calculated one from the Alexandria database"}, "ground_state": {"method": "r²SCAN+rVV10", "program": "our DFT code", "energy_above_hull_meV_per_atom": 40, "magnetic_order": "none"}, "notes_on_the_results": {"notes": ["The remaining notes are on the crystal's structure and ground state.", "In r²SCAN+rVV10, a gap as narrow as this crystal's is often half the real one, or less."]}, "run_times": {"this_property": ["Our DFT code, r²SCAN+rVV10 single point with Bader charges (4 atoms, 420 k-points): 12 s on 4 vCPUs (AMD EPYC)."]}}